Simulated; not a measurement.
{"formula": "Al2SiO5", "space_group": "Pnnm", "property": "point defect", "of": {"defect": "Cl on O's site", "site": ["O", "4g", 0.4247, 0.6376, 0]}, "method": {"name": "HSE06 supercell at one k-point, with the atoms held where r²SCAN left them after a search in PBEsol, and corrected for its size", "program": "VASP 6.6.1, with our DFT code for the band gap and the permittivities, and pydefect 0.10.1 for the correction", "known_error": "Twenty donors' levels were 0.13 eV from measured ones on average, but the eight deeper than 0.1 eV were 0.3 off and the worst 1.2."}, "notes": ["The remaining notes are on the crystal's structure and ground state.", "The gap in r²SCAN is typically 20 to 30% too narrow, by our tests."], "caution": "Some of these results are doubtful; see the notes after them.", "values": {"host_band_gap_eV": 6.83, "stable_charges": [1, -1], "transition_levels": [{"charges": "+1/-1", "above_valence_band_eV": 4.73, "below_conduction_band_eV": 2.09}]}, "structure": {"cell": {"a": 7.791, "b": 7.897, "c": 5.558}, "sites": [["Al", "4e", 0, 0, 0.2418], ["Al", "4g", 0.1297, 0.3612, 0], ["Si", "4g", 0.2462, 0.7484, 0], ["O", "4g", 0.0773, 0.1371, 0], ["O", "4g", 0.1029, 0.5999, 0], ["O", "4g", 0.4247, 0.6376, 0], ["O", "8h", 0.2298, 0.8666, 0.2396]], "relaxed_in": "r²SCAN", "starting_structure": "a measured one from the Crystallography Open Database"}, "ground_state": {"method": "r²SCAN", "program": "our DFT code", "energy_above_hull_meV_per_atom": 0, "magnetic_order": "none"}, "notes_on_the_results": {"notes": ["Charges from +1 to −1 were calculated, in a supercell of 64 atoms whose images lie 9.6 Å apart. There, at one mean-value k-point, away from Γ, VASP relaxed 14 defect structures with PBEsol, and then, with r²SCAN, the best at each charge that the defect held. A relaxation stops, often at its first step in the second functional, once it is predicted to gain under 4 meV more in the first or 8 meV in the second, and that gain is counted. One that runs out of steps may have up to 50 meV left. The size correction (after Kumagai and Oba) uses a static permittivity of 5.4 to 8.6 by axis. Of three sites it is on the one that is lowest at a charge of +1, by 0.17 and 0.63 eV in PBEsol. Its other charges were started only there, and on another site its levels may differ. Of the four sites that O has, only three were calculated.", "VASP then ran HSE06 on three of the defect's structures and on the perfect cell, with the atoms held. Those are the states that were stable in r²SCAN or might become so, and the hybrid hasn't tested any other charge. The valence-band top is the perfect cell's highest level, moved by r²SCAN's step from its k-point to the true top, and the gap of 6.8 eV is HSE06's by our DFT code.", "As the Fermi level rises through the gap, the defect's charge goes from +1 to −1. (+1/−1) lies 4.73 eV above the valence-band top and 2.09 eV below the conduction-band bottom. It takes more than one electron at once (negative U), and there the charge 0 lies 0.99 eV higher.", "Counting from the valence-band top, the study from r²SCAN's energies, in the same gap, has (+1/−1) at 4.69 eV.", "At a charge of +1, it has 1 Si at 2.26 Å, 2 Al at 2.36 Å and 4 O at 2.74 Å, where O had 1 Si at 1.64 Å, 2 Al at 1.89 Å and 4 O at 2.71 to 2.78 Å, and lies 0.6 Å off the site. At a charge of −1, it has 1 Si at 2.44 Å, 4 O at 2.80 to 2.93 Å and 2 Al at 3.02 Å, where O had 1 Si at 1.64 Å, 2 Al at 1.89 Å and 2 O at 2.71 Å (of which 2 Al are now 3.75 Å away), and lies 2.5 Å off the site.", "At a charge of −1 it has moved so far that it is really an interstitial beside a vacancy. Only the nearest neighbours are listed, so longer bonds may be left out.", "HSE06 often makes so wide a gap too narrow, by a few tenths of an eV or, in the widest, by over 2 eV, so levels may lie further from one edge or both than is given, and one just inside the true gap may be missed.", "Another form of this crystal is 2 meV per atom lower, so this one may be unstable to a distortion that this supercell can't hold."]}, "run_times": {"this_property": ["Our DFT code, r²SCAN single point (32 atoms, 24 k-points): 11 s on 4 vCPUs (AMD EPYC).", "Our DFT code, HSE06 single point (32 atoms, 16 k-points): 43 s on 16 vCPUs (AMD EPYC).", "Our DFT code, r²SCAN single point with band energies (32 atoms, 54 k-points, bands at 4 k-points): 16 s on 4 vCPUs (AMD EPYC).", "Our DFT code, r²SCAN DFPT Γ-point phonons, permittivity and Born charges with their ground state (32 atoms, 24 k-points, further k-points of its own for the field's response): 50 s on 16 vCPUs (AMD EPYC).", "pydefect, finite-size charge corrections, 15 runs: 2 to 3 s each on 4 vCPUs (AMD EPYC), summing to 35 s.", "Its runs, timed or not, include those on the perfect crystal, and the semilocal search for the defect's structures."]}}